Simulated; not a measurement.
{"formula": "Cs2CaThS4", "space_group": "P2/m", "property": "electric field gradients and quadrupole couplings", "method": {"name": "r²SCAN+rVV10", "program": "dft", "known_error": "In our tests on 74 crystals, 83 quadrupole couplings of various elements lay typically 10% from the measured ones, and within 25% four times in five, though small ones can be far off."}, "notes": ["The gradients are for atoms at rest. Vzz is the tensor's principal value of largest size. A coupling is the size of eQVzz/h, for the isotope's tabulated quadrupole moment Q (Stone, IAEA, INDC(NDS)-0833, 2021). A site's number counts its element's sites in the structure's order.", "Spin–orbit coupling is left out, which can move the gradients at and beside Th. In our tests it moved some heavy elements' by next to nothing, and Bi's in Bi₂Se₃ by over half.", "We haven't compared a gradient at Th with measurement, so the known error doesn't cover it.", "The remaining notes are on the crystal's structure and ground state.", "The gap in r²SCAN+rVV10 is typically 20 to 30% too narrow, by our tests."], "structure": {"cell": {"a": 7.199, "b": 4.229, "c": 8.391, "beta": 106.92}, "sites": [["Cs", "1a", 0, 0, 0], ["Cs", "1e", 0.5, 0.5, 0], ["Ca", "1f", 0, 0.5, 0.5], ["Th", "1g", 0.5, 0, 0.5], ["S", "2m", 0.2393, 0, 0.6848], ["S", "2n", 0.2784, 0.5, 0.313]], "relaxed_in": "r²SCAN+rVV10", "starting_structure": "a calculated one from the Alexandria database"}, "values": {"sites": {"Cs1": {"Vzz_1e21_V_per_m2": -14.8, "asymmetry": 0.08, "isotope": "133Cs", "quadrupole_coupling_size_MHz": 1.23, "highest_NQR_line_MHz": 0.263}, "Cs2": {"Vzz_1e21_V_per_m2": -17.0, "asymmetry": 0.18, "isotope": "133Cs", "quadrupole_coupling_size_MHz": 1.41, "highest_NQR_line_MHz": 0.301}, "Ca": {"Vzz_1e21_V_per_m2": 1.22, "asymmetry": 0.19, "isotope": "43Ca", "quadrupole_coupling_size_MHz": 1.2, "highest_NQR_line_MHz": 0.257}, "Th": {"Vzz_1e21_V_per_m2": 21.1, "asymmetry": 0.7, "isotope": "229Th", "quadrupole_coupling_size_MHz": 1590, "highest_NQR_line_MHz": 442}, "S1": {"Vzz_1e21_V_per_m2": -1.07, "asymmetry": 0.45, "Vzz_axis": "towards a neighbouring Th", "isotope": "33S", "quadrupole_coupling_size_MHz": 1.8, "highest_NQR_line_MHz": 0.928}, "S2": {"Vzz_1e21_V_per_m2": -0.59, "asymmetry": 0.21, "Vzz_axis": "towards a neighbouring Ca", "isotope": "33S", "quadrupole_coupling_size_MHz": 0.983, "highest_NQR_line_MHz": 0.495}}}, "ground_state": {"method": "r²SCAN+rVV10", "program": "dft", "energy_above_hull_meV_per_atom": 0, "magnetic_order": "none"}, "notes_on_the_results": {"notes": ["By Löwdin's projections, S1's p orbital along the axis of Vzz holds 1.58 electrons, and the two across it 1.61 each on average; S2's p orbital along the axis of Vzz holds 1.62 electrons, and the two across it 1.56 each on average. These counts move charge from anions to cations, so they compare only between sites with like neighbours, and to about 0.03 electron. In our tests an imbalance of under 0.2 electron followed the gradient poorly."]}, "run_times": {"this_property": ["r²SCAN+rVV10 single point with electric field gradients (8 atoms, 168 k-points): 25 s on 4 vCPUs (Intel Xeon).", "r²SCAN+rVV10 single point (8 atoms, 168 k-points): 33 s on 4 vCPUs (Intel Xeon).", "Together these used 3.9 vCPU-minutes."]}}